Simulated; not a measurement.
{"compound": "Sn(C5H4NSe)2(Me)2", "formula": "C12H14N2Se2Sn", "g_per_mol": 462.9, "ligands_with_charges_guessed_from_their_bond_lengths": {"C5H4NSe": "[Se-]c1ccccn1, bound by 1 Se", "Me": "[CH3-], bound by 1 C"}, "crystal": "The start is a measured structure (at 298 K, Sharma et al., 2012, doi:10.1039/c2dt31197f; COD 7030176). As it's used here, it's in Pna2_1 and is made of molecules, with 8 C12H14N2Se2Sn in a primitive cell.", "method": "Plane-wave PAW DFT in VASP 6.6.1, at 520 eV, without spin–orbit coupling. rev-vdW-DF2 relaxed the crystal, with its cell and in its starting symmetry unless a mode at Γ proved clearly unstable, and the free molecule. r²SCAN-D4, r²SCAN+rVV10 and, in all but the dearest crystals, PBE0-D4 are single points on those structures. The compound is taken to stay this crystal and to evaporate whole: melting, other crystal forms, the loss of a ligand and decomposition weren't calculated, so a value doesn't show that it can be sublimed. Each molecule is in a cube that keeps it over 9 Å from its images, with a dipole correction. The crystal's k-mesh is 2×2×1 for its energies, in a primitive cell of 9.4×10.9×28.6 Å, and repeats over at least 10.5 Å for its relaxation. PBE0's exact exchange is cut off at 7 Å in both phases. No larger or smaller molecule was tried in the vapour. Its vibrations weren't calculated, so it has no vapour pressure, and the crystal's stability is untested.", "known_errors": ["In a check against measurements, rev-vdW-DF2 met our marks for enthalpies and temperatures, but missed our mark for changes between like compounds. They're mostly halides, carbonyls, cyclopentadienyls and β-diketonates, with no amide or alkoxide. Some vibrations, single points and gases' shapes were redone after its first scores.", "On 69 measured crystals the enthalpy's mean error was 13% in rev-vdW-DF2, 13% in r²SCAN-D4, 19% in r²SCAN+rVV10 and 11% in PBE0-D4, with biases of +8%, +3%, +17% and +3%. Part of that is the measurements', as two of one compound differ by 13% on average, in the 39 that have several. In rev-vdW-DF2 the change between 92 like pairs was off by 14 kJ/mol (81% of its mean size), with the right sign in 40 of the 53 changes of 10 kJ/mol or more.", "On 29, the kelvins at which a measured pressure is reached were off by 8%, 12%, 8% and 12%, in that order of methods, and the pressures by a mean 1.0, 1.6, 1.0 and 1.7 powers of ten. For the 16 metal-organics, hypothetical packings included, log10 of the calculated pressure over the measured one averaged +1.2, +1.9, +0.1 and +2.4, and 9 M(acac)3's entropies of sublimation were 12 to 20% too high, which r²SCAN+rVV10's high enthalpies offset.", "Hypothetical packings were off by 24% in 25 enthalpies and 15% in 6 temperatures, in rev-vdW-DF2. The worst temperature, ZrBr4's, was off by -44%.", "A second DFT program, our DFT code, repeated 44 early crystals' static energies on the same structures. It differed by a mean 1.5% in r²SCAN+rVV10, but was always lower in rev-vdW-DF2: by 4 to 7% for compounds with carbon, and by up to 18% for halides.", "In small crystals, 680 eV (six tested) or finer grids (five) moved the static energies by 0.6% at most. Another 3 Å on the least vacuum and the mesh's least repeat (eleven) moved them by up to 0.3%, or 2% in SbI3. A larger cell for the vibrations moved six crystals' entropies by up to 1.6%, and their lowest optical modes by up to 7%, but in 39 whose first cell had forces of over 0.04 eV/Å it moved the entropy by up to 6%, and in 17 of those a low mode by 10 to 58%. ", "For a random 30 early molecules of over 35 atoms, a longer search of the gas's shapes, from another seed, gained at most 0.6 kJ/mol (0.3% of the static energy). "], "spin": {"net_unpaired_electrons": "0", "about": "No other spin of the crystal's own molecule was calculated."}, "sublimation": [{"change": "Sn(C5H4NSe)2(Me)2, crystal → Sn(C5H4NSe)2(Me)2, gas", "static_energy_kJ_per_mol": {"rev-vdW-DF2": 129.6, "r²SCAN-D4": 122.3, "r²SCAN+rVV10": 131.5, "PBE0-D4": 132.4, "range": "10.1 kJ/mol, 8% of their mean size"}, "enthalpy_at_298_K_kJ_per_mol_guessed_as_2RT_less": {"rev-vdW-DF2": 124.6, "r²SCAN-D4": 117.3, "r²SCAN+rVV10": 126.6, "PBE0-D4": 127.4, "range": "10.1 kJ/mol, 8% of their mean size"}}], "parts_of_the_first_static_energy_kJ_per_mol": {"parting_the_rigid_molecules_in_rev-vdW-DF2": 134.2, "their_relaxing_in_the_gas_in_rev-vdW-DF2": -4.6, "the_D4_term_of_r²SCAN-D4": 77.3, "the_D4_term_of_PBE0-D4": 136.2}, "in_rev-vdW-DF2": {"mean_bonds_Å": {"measured": {"Sn–Se": 2.602, "Sn–C": 2.136}, "relaxed_crystal": {"Sn–Se": 2.675, "Sn–C": 2.155}, "gas": {"Sn–Se": 2.655, "Sn–C": 2.156}}, "crystal": {"density_g_per_cm3": 2.099, "short_contacts_between_molecules_Å": {"C···H": 2.63, "C···C": 3.34, "Se···Se": 3.47}, "space_group": "Pna2_1", "hall_symbol": "P 2c -2n", "cell_Å_and_degrees": [28.584, 9.364, 10.943, 90.0, 90.0, 90.0], "fractional_sites": "Sn 0.4455 0.4741 0.3588; Sn 0.3014 0.1945 0.8681; Se 0.3859 0.6291 0.2226; Se 0.4437 0.2516 0.2033; Se 0.3621 0.3581 0.9868; Se 0.3183 0.9831 0.0248; N 0.4271 0.7285 0.4348; N 0.4963 0.2473 0.4158; N 0.3187 0.4671 0.7791; N 0.2549 0.9560 0.8367; C 0.4379 0.8191 0.5257; C 0.5262 0.1976 0.5005; C 0.3990 0.7721 0.3433; C 0.4861 0.1658 0.3181; C 0.4207 0.9581 0.5295; C 0.5477 0.0647 0.4911; C 0.3809 0.9112 0.3394; C 0.5055 0.0290 0.3027; C 0.3919 0.0044 0.4341; C 0.5367 0.9788 0.3903; C 0.4066 0.4106 0.5189; C 0.5138 0.5669 0.3313; C 0.3097 0.5627 0.6903; C 0.2213 0.8967 0.7672; C 0.3503 0.5013 0.8653; C 0.2727 0.8815 0.9311; C 0.3321 0.6947 0.6835; C 0.2041 0.7601 0.7891; C 0.3737 0.6328 0.8673; C 0.2582 0.7419 0.9579; C 0.3645 0.7301 0.7745; C 0.2234 0.6817 0.8855; C 0.2327 0.2833 0.8964; C 0.3347 0.1419 0.6978; H 0.4614 0.7778 0.5963; H 0.5338 0.2690 0.5774; H 0.4301 0.0286 0.6050; H 0.5724 0.0290 0.5607; H 0.3588 0.9447 0.2630; H 0.4958 0.9643 0.2235; H 0.3784 0.1136 0.4326; H 0.5526 0.8728 0.3815; H 0.4135 0.2974 0.5372; H 0.3693 0.4289 0.5006; H 0.4179 0.4765 0.5967; H 0.5289 0.5940 0.4207; H 0.5095 0.6642 0.2761; H 0.5360 0.4889 0.2840; H 0.2832 0.5315 0.6230; H 0.2075 0.9617 0.6922; H 0.3242 0.7683 0.6089; H 0.1765 0.7165 0.7312; H 0.3981 0.6578 0.9408; H 0.2743 0.6830 0.0334; H 0.3823 0.8334 0.7741; H 0.2113 0.5732 0.9039; H 0.2225 0.3379 0.8115; H 0.2351 0.3603 0.9719; H 0.2079 0.1973 0.9172; H 0.3704 0.1847 0.7015; H 0.3153 0.1936 0.6234; H 0.3349 0.0255 0.6862"}, "gas": {"Sn(C5H4NSe)2(Me)2": {"search": "The learned potential OrbMol-v2 relaxed 32 shaken starts, with any groups turned, and no other isomer tried. DFT relaxed the shape that it has in the crystal's start, and the potential's lowest. They ended within 0.3 kJ/mol.", "ligand_atoms_at_bonding_distance": "Sn has 2 C and 2 Se", "dipole_D": 4.38, "structure_Å": "Sn 0.236 0.003 -0.182; Se -0.361 1.283 2.066; Se -2.072 -1.311 -0.189; N 2.051 1.721 0.773; N -0.203 -1.700 -2.199; C 3.265 2.252 0.556; C 0.323 -2.211 -3.324; C 1.350 2.104 1.858; C -1.424 -2.105 -1.801; C 3.841 3.190 1.405; C -0.339 -3.150 -4.106; C 1.857 3.048 2.769; C -2.163 -3.051 -2.532; C 3.113 3.591 2.533; C -1.609 -3.573 -3.693; C 1.785 -1.422 0.282; C 0.159 1.444 -1.783; H 3.788 1.903 -0.340; H 1.317 -1.845 -3.598; H 4.829 3.597 1.191; H 0.124 -3.540 -5.013; H 1.268 3.340 3.638; H -3.150 -3.362 -2.186; H 3.529 4.325 3.225; H -2.163 -4.310 -4.280; H 1.357 -2.430 0.229; H 2.162 -1.210 1.290; H 2.594 -1.316 -0.454; H 1.077 1.358 -2.379; H 0.088 2.447 -1.344; H -0.717 1.226 -2.405"}}}, "run_times": ["r²SCAN single point on a molecule, to choose its spin, in VASP (31 atoms): 51 s on 16 vCPUs (Intel Xeon).", "rev-vdW-DF2 relaxation of a crystal and its cell in VASP (248 atoms): 4,085 s on 32 vCPUs (Intel Xeon).", "single points on a crystal, up to r²SCAN+rVV10, in VASP (248 atoms): 1,155 s on 32 vCPUs (AMD EPYC).", "single points on a crystal, up to PBE0, in VASP (248 atoms): 6,131 s on 32 vCPUs (Intel Xeon).", "rev-vdW-DF2 single point on a molecule in its crystal's shape, in VASP, 2 runs (31 atoms): 63 to 88 s each on 16 vCPUs (AMD EPYC, Intel Xeon).", "a search of a molecule's shapes, with the learned potential OrbMol-v2 (31 atoms): 115 s on 8 vCPUs (AMD EPYC).", "rev-vdW-DF2 relaxation of a molecule in VASP, 2 runs (31 atoms): 302 to 473 s each on 16 vCPUs (AMD EPYC).", "single points on a molecule, up to r²SCAN+rVV10, in VASP (31 atoms): 284 s on 16 vCPUs (AMD EPYC).", "single points on a molecule, up to PBE0, in VASP (31 atoms): 273 s on 16 vCPUs (AMD EPYC)."]}